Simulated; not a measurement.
{"formula": "LaBiO3", "space_group": "R3c", "property": "effective masses", "method": {"name": "r²SCAN without spin–orbit coupling or phonons, as the bare bands' conductivity masses, averaged over each edge's carriers at 300 K", "program": "The DFT code and BoltzTraP2 26.3.1"}, "notes": ["A carrier's mass is the harmonic mean over directions.", "The distance to the next band is the least at one k-point, among the states within 0.1 eV of the edge.", "Spin–orbit coupling on its heavy atoms can change the masses markedly.", "Coordinates of k are in the reciprocal axes of the conventional cell.", "The remaining notes are on the crystal's structure and ground state.", "With spin–orbit coupling a gap in r²SCAN is usually too narrow, so it needn't be nearer the real one than the gap without."], "caution": "Some of these results are doubtful; see the notes after them.", "values": {"electron_mass_mₑ": 1.2, "electron_masses_by_direction_mₑ": {"in the ab plane": 1.5, "along c": 0.92}, "electron_density_of_states_mass_mₑ": 3.3, "effective_density_of_conduction_states_at_300_K_per_cm3": 1.5e+20, "conduction_bottom_at": "zone-boundary point k = (0, 0.5, 1)", "distance_to_the_next_conduction_band_eV": 0.28, "hole_mass_mₑ": 4.1, "hole_masses_by_direction_mₑ": {"in the ab plane": 4.0, "along c": 4.2}, "hole_density_of_states_mass_mₑ": 5.6, "effective_density_of_valence_states_at_300_K_per_cm3": 3.3e+20, "valence_top_at": "near k = (0, 0, 1.34)", "distance_to_the_next_valence_band_eV": 0.0}, "structure": {"cell": {"a": 6.343, "c": 14.746}, "sites": [["La", "6a", 0, 0, 0], ["Bi", "6a", 0, 0, 0.2247], ["O", "18b", 0.0137, 0.27, 0.1279]], "relaxed_in": "r²SCAN", "starting_structure": "a calculated one from the Materials Project"}, "ground_state": {"method": "r²SCAN", "program": "dft", "energy_above_hull_meV_per_atom": 83, "magnetic_order": "none"}, "notes_on_the_results": {"notes": ["The remaining notes are on the crystal's structure and ground state.", "Without spin–orbit coupling, a wide gap in r²SCAN of an oxide of Bi is typically within about 10% of the measured edge of absorption."], "on_the_method": {"known_error": "We have no test on bands as narrow as its holes', whose masses depend strongly on the functional, and whose real carriers often hop as small polarons."}}, "run_times": {"this_property": ["r²SCAN single point with band energies (10 atoms, 4×4×4 k-mesh, bands at 44 k-points): 9 s on 4 vCPUs (AMD EPYC).", "r²SCAN single point with band energies, 4 runs (10 atoms, 4×4×4 k-mesh): from 14 s (bands at 279 k-points) to 22 s (bands at 320 k-points) on 16 vCPUs (AMD EPYC), summing to 69 s.", "BoltzTraP2, band interpolation and Boltzmann transport (10 atoms, 4 bands, 543 irreducible k-points): 6 s on 4 vCPUs (Intel Xeon).", "Together these used 19 vCPU-minutes."]}}